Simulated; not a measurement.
{"property": "capture of carriers at a defect's level", "host": "zinc-blende AlAs", "formula": "AlAs", "space_group": "F-43m", "defect": "Al on a site of As", "symbol": "Al_As", "level": "(+1/0)", "series": ["Capture at the levels of Al_As in zinc-blende AlAs", "Capture at the (+1/0) level of Al_As in zinc-blende AlAs, alone and with a neighbouring defect", "Capture at the (+1/0) level of defects on a site of As in zinc-blende AlAs", "Capture at the (+1/0) level of Al on an anion's site, in several hosts"], "method": "Every value is calculated by DFT, and not measured, in our plane-wave PAW DFT code. Each is under its method's name: the screened hybrid HSE06; DD-r²SCAN, which is r²SCAN with a share of 1/ε∞ = 0.121 of unscreened exact exchange; the middle-range hybrid HISS; or plain r²SCAN, whose gap is too narrow. The cell has 216 sites, on r²SCAN's lattice, with a shifted 2×2×2 k-mesh and smooth cutoffs centred on 300 eV (HSE06 and HISS) and 360 eV (DD-r²SCAN and r²SCAN). The defect's runs and the band edges take large frozen cores for As. Each charge's start came from a search of many sites, shapes and spins in r²SCAN and HSE06. HSE06 relaxed those starts. To find two states that a downhill path joins, one charge's structure is then given the other charge and relaxed. Each method relaxed both states at those spins, and followed each along the line through the minima, with closed shells kept unpolarised. Lower electronic states were searched for at both minima's structures, and not at the other points. The points take a looser SCF tolerance than the default, which moved a test's energy by under 0.2 meV. Where the carrier leaves its orbital on the defect, the difference of the two curves is extended as a straight line. Levels have Kumagai and Oba's correction (Phys. Rev. B 89, 195205), and count from that method's own band edges. The ions beyond the cell are added, as a second vibration that a point charge displaces, to the relaxation energies, Huang–Rhys factors, light, barriers and cross-sections. Cross-sections follow Alkauskas, Yan and Van de Walle (Phys. Rev. B 90, 075202), on each method's anharmonic curves. All take HSE06's electron–phonon coupling with the bands within 26 meV of the edge, uncorrected for the cell's charge, and a point charge's Sommerfeld factor at HSE06's harmonic mean mass. That analysis is by our own code. There is no spin–orbit coupling, dispersion term, vibrational entropy or narrowing of the gap by vibrations.", "lab_check": {"result": "This kind missed most of the marks that were set before it was compared with measurements. Only its levels passed. The figures are HSE06's, mostly for Si, Ge and GaN, and no gate oxide or silicon nitride was checked.", "levels": "Passed in HSE06 and DD-r²SCAN, and missed in the other two. 55 of 57 were found, and missed by 0.13 eV on average (10% of the gap), and by up to 0.67. DD-r²SCAN's missed by 0.13, HISS's by 0.18 and r²SCAN's by 0.28. Differences within a host missed by 0.14 eV, which is 90% of their mean size, though those over 0.2 eV had the right sign in 93% of pairs. The only three in oxides (Ga₂O₃ and ZnO) were all about 0.4 eV too shallow (34 to 71% of their depth). HSE06's gaps of GaN and AlN are 8% too narrow, and the other hybrids' 5 to 16% too wide. Oxides' gaps may be further off.", "relaxation_energies": "Missed. 20 were too large by 0.17 eV on average (53% of the measured mean), as an offset and not a factor, and the other hybrids' were larger still. In GaN about 0.07 eV of that comes from how the measured ones are defined. Changes within a host were good to 28%, and those over 0.1 eV had the right sign in 96% of pairs. Ten phonon energies were 37% too low, largely as they leave out the ions beyond the cell.", "light": "Missed. All 16 energies were too low, by 0.45 eV on average (17%; DD-r²SCAN's missed by 12% and HISS's by 11%) and by up to 1.3 in ZnO, though changes over 0.2 eV within a host all had the right sign. Ten widths in GaN were within 11% on average, but their order was unreliable.", "cross_sections": "Missed badly. 30 of 44 got a value. The 16 that release under three times their relaxation energy were off by a median factor of 10, and by up to 10⁵. The other 14 were off by a median factor of about 6,000, and by up to 10¹⁰ or more, nearly all too low, as were all 7 at attractive centres.", "barriers": "Missed. The cross-sections' own had a value for only 11, which missed by 0.02 eV on average, or as much as their size. Of the 16 classical barriers on the curves, 8 were under 0.1 eV, and the rest were 0.12 to 2.3 eV. So a high barrier or a small cross-section here doesn't show that the real capture is slow."}, "known_error": "A random sample, of 69 levels of 25 defects, was repeated in HSE06 in a cell about twice as large, at one k-point. In gaps over 2 eV the levels moved by 0.3% of the gap on average, the relaxation energies by 1.5% of their mean and the barriers by 5% of theirs. In narrower gaps those were 1.3%, 7% and 27%, the last mostly in a few cases. Cross-sections typically moved under twofold, but at worst by over 10⁵ (in Ge). By the later, fuller set of those repeats, about one in nine distances between the minima, and one in seven Huang–Rhys factors, moved by 10% or more. Searching 26 crossings in all coordinates changed their barriers by about 20% of their mean, and lowered 5 by over 0.1 eV. In a small cell, VASP's HSE06 repeated 172 sums of the two relaxation energies to 0.3% of their mean in the wider gaps, and to 0.5% in the narrower. In one more it ended in another electronic state, and was 55% higher. A barrier that rests on an extended curve is rough. Searching 47 defects again, with three times the random moves, found a state that was over 0.1 eV lower at 5 of their 154 stable charges (3%), all in oxides.", "definitions": "Q is the mass-weighted distance along the straight line from the higher charge's minimum (x = 0) to the lower's (x = 1). A charge's relaxation energy is its energy at the other's structure above its own minimum. Its phonon energy is from the cell's curvature along Q about that minimum, and its Huang–Rhys factor counts the phonons in its relaxation. A barrier on the curves is the least classical energy at which the two states meet, with the carrier at its band's edge. Tunnelling or a crossing off the line can make a real activation energy far lower, and a repulsive centre's field adds to it. Marcus's is (released − λ)²/4λ, for the mean relaxation energy λ, where the two are within twofold. A capture is inverted if it releases more than the final charge's relaxation energy. Light's energies are vertical ones, between the level and that band's edge. They're given where they lie in the gap and both charges keep the carrier on the defect, and don't show that it glows. A width is at half height, for a Gaussian. It takes one vibration along the line for all those in the cell, and so is narrower than they would give wherever soft and stiff ones both take part. A cross-section is for direct capture by many phonons alone, into one final structure, and is the coefficient over √(3kT/m), with the density-of-states mass. It leaves out capture through excited or hydrogen-like states, other vibrations, Auger capture and light, so a real one can be far larger. The carrier is taken to be in its band, though many oxides trap holes by themselves. A host's atom between the sites, with an empty site beside it, has sometimes just swung aside by about 1 Å, with its bonds whole. A small v is a vacancy.", "notes_with_values_in_HSE06_unless_they_name_another_method": ["Some of these results are doubtful; see the notes after them."], "band_gap_eV": {"HSE06": 2.08, "DD-r²SCAN": 2.35, "HISS": 2.38, "r²SCAN": 1.81}, "level_above_valence_band_eV": {"HSE06": 0.75, "DD-r²SCAN": 0.84, "HISS": 0.94, "r²SCAN": 0.53}, "distance_between_the_minima_u½Å": {"HSE06": 2.13, "DD-r²SCAN": 2.07, "HISS": 2.07, "r²SCAN": 2.63}, "longest_move_of_an_atom_Å": {"HSE06": 0.15, "DD-r²SCAN": 0.15, "HISS": 0.16, "r²SCAN": 0.15}, "part_of_each_relaxation_energy_from_ions_beyond_the_cell_eV": 0.03, "states": [{"charge": 1, "net_spin_μB": 3, "structure_in_HSE06": "One Al lies on a 4-fold site of As, with 4 Al at 2.67 Å.", "relaxation_energy_eV": {"HSE06": 0.29, "DD-r²SCAN": 0.29, "HISS": 0.33, "r²SCAN": 0.26}, "phonon_energy_meV": {"HSE06": 21, "DD-r²SCAN": 22, "HISS": 24, "r²SCAN": 17}, "Huang_Rhys_factor": {"HSE06": 13.0, "DD-r²SCAN": 12.0, "HISS": 13.0, "r²SCAN": 14.0}}, {"charge": 0, "net_spin_μB": 2, "structure_in_HSE06": "One Al lies on a 4-fold site of As, with 4 Al at 2.51 to 2.66 Å.", "relaxation_energy_eV": {"HSE06": 0.31, "DD-r²SCAN": 0.32, "HISS": 0.36, "r²SCAN": 0.27}, "phonon_energy_meV": {"HSE06": 24, "DD-r²SCAN": 25, "HISS": 26, "r²SCAN": 17}, "Huang_Rhys_factor": {"HSE06": 12.0, "DD-r²SCAN": 12.0, "HISS": 13.0, "r²SCAN": 15.0}}], "electron_capture": {"reaction": "Al_As(+1) + e⁻ → Al_As(0)", "centre": "attractive", "energy_released_eV": {"HSE06": 1.34, "DD-r²SCAN": 1.51, "HISS": 1.43, "r²SCAN": 1.28}, "barrier_rests_on_an_extended_curve_in": "HSE06, DD-r²SCAN, HISS and r²SCAN", "Marcus's_barrier_eV": {"HSE06": 0.91, "DD-r²SCAN": 1.2, "HISS": 0.87, "r²SCAN": 0.95}, "emitted_light_eV": {"HSE06": 1.03, "DD-r²SCAN": 1.19, "HISS": 1.08, "r²SCAN": 1.0}, "its_width_at_0_K_eV": {"r²SCAN": 0.17}, "absorbed_light_that_frees_the_carrier_eV": {"HSE06": 1.62, "DD-r²SCAN": 1.8, "HISS": 1.76, "r²SCAN": 1.54}, "doubts_on_the_cross_section": "In HSE06 the capture releases over three times its relaxation energy, where one vibration gives far too little, and other routes usually take over. The coupling along the line is very weak, as it is where symmetry forbids it, so other vibrations, or a band just past the edge, may carry the capture. An attractive centre often captures much faster through its hydrogen-like states.", "direct_multiphonon_cross_section_at_300_K_cm²": {"HSE06": "under 1e-24", "DD-r²SCAN": "under 1e-24", "HISS": "under 1e-24", "r²SCAN": "under 1e-24"}, "in_HSE06": {"coupling_eV_per_u½Å": 0.0, "coupling_taken_at": "Al_As(0)", "Sommerfeld_factor_at_300_K": 8.8}}, "hole_capture": {"reaction": "Al_As(0) + h⁺ → Al_As(+1)", "centre": "neutral", "energy_released_eV": {"HSE06": 0.75, "DD-r²SCAN": 0.84, "HISS": 0.94, "r²SCAN": 0.53}, "barrier_rests_on_an_extended_curve_in": "HSE06, DD-r²SCAN and r²SCAN", "barrier_on_the_curves_eV": {"r²SCAN": 0.08}, "Marcus's_barrier_eV": {"HSE06": 0.17, "DD-r²SCAN": 0.23, "HISS": 0.26, "r²SCAN": 0.07}, "emitted_light_eV": {"HSE06": 0.46, "DD-r²SCAN": 0.55, "HISS": 0.61, "r²SCAN": 0.27}, "its_width_at_0_K_eV": {"HSE06": 0.19, "DD-r²SCAN": 0.2, "HISS": 0.22, "r²SCAN": 0.17}, "absorbed_light_that_frees_the_carrier_eV": {"HSE06": 1.06, "DD-r²SCAN": 1.15, "HISS": 1.3, "r²SCAN": 0.81}, "direct_multiphonon_cross_section_at_300_K_cm²": {"HSE06": 1.4e-17, "DD-r²SCAN": 1.4e-18, "HISS": 6.4e-19, "r²SCAN": 9.7e-16}, "its_range_among_the_hybrids_in_decades": 1.3, "in_HSE06": {"coupling_eV_per_u½Å": 0.025, "coupling_taken_at": "Al_As(0)", "Sommerfeld_factor_at_300_K": 1.0, "coefficient_at_300_K_cm³_per_s": 1.7e-10, "cross_section_cm²": {"150 K": 1.7e-18, "450 K": 6.1e-17}, "its_activation_energy_near_300_K_eV": 0.09}}, "agreement_between_methods": {"the_level_lies": {"in the gap's lower half": "HSE06, DD-r²SCAN, HISS and r²SCAN"}, "the_lower_barrier_on_the_curves_is": {"the hole's": "HSE06, DD-r²SCAN, HISS and r²SCAN"}, "the_electron's_capture_is": {"inverted": "HSE06, DD-r²SCAN, HISS and r²SCAN"}, "the_hole's_capture_is": {"inverted": "HSE06, DD-r²SCAN, HISS and r²SCAN"}, "range_of_λ_among_the_hybrids_as_percent_of_its_mean": 14}, "atoms_in_HSE06": {"orbital_that_takes_the_carrier": "By Löwdin's projections at x = 0.5 and one k-point, which can make like atoms differ, it has 33% on Al1 (mostly p), 16% on Al2 (mostly p) and 13% on Al3 (mostly p), and 4% on the half of the atoms that is furthest from the defect.", "bonds_and_near_distances_that_change_most_Å_from_+1_to_0": ["Al2–Al1 2.668 → 2.513", "Al3–Al1 2.668 → 2.518", "As1–Al3 2.437 → 2.478", "As5–Al2 2.437 → 2.478", "As3–Al3 2.437 → 2.477", "Al2–As2 2.438 → 2.477"], "columns": "atom | place at x = 0, in Å from the defect's middle | move to x = 1, in Å | moments at x = 0 and 1, in μB", "nearest_atoms": ["Al1 | 0.00 0.00 0.00 | 0.00 0.00 0.08 | 0.89 0.57", "Al2 | -1.54 1.54 1.54 | 0.02 -0.02 -0.15 | 0.24 0.09", "Al3 | 1.54 -1.54 1.54 | -0.02 0.02 -0.15 | 0.24 0.09", "Al4 | 1.54 1.54 -1.54 | -0.04 -0.04 0.04 | 0.24 0.26", "Al5 | -1.54 -1.54 -1.54 | 0.04 0.03 0.04 | 0.24 0.26", "As1 | 2.86 0.02 2.86 | -0.01 -0.04 -0.02 | 0.05 0.04", "As2 | 0.02 2.87 2.86 | -0.04 -0.01 -0.01 | 0.05 0.03", "As3 | -0.02 -2.87 2.86 | 0.04 0.01 -0.02 | 0.05 0.03", "As4 | -2.87 2.86 -0.02 | -0.06 0.06 0.01 | 0.05 0.00", "As5 | -2.87 -0.02 2.86 | 0.01 0.04 -0.02 | 0.05 0.03"]}, "curves_in_HSE06": {"columns": "x | Q in u½Å | the cell's energy in eV above its own minimum, of Al_As(+1) | of Al_As(0). Brackets mark a point that the curve leaves out, as one charge's electrons are changing their state there or before it, and a dash one that wasn't obtained.", "points": ["-3.57 | -7.60 | 2.552 | –", "-2.52 | -5.37 | 1.372 | –", "-1.59 | -3.39 | 0.581 | –", "-0.74 | -1.59 | 0.133 | (0.531)", "0.00 | 0.00 | 0.000 | (0.282)", "0.25 | 0.53 | 0.016 | 0.164", "0.50 | 1.06 | 0.063 | 0.074", "0.75 | 1.60 | 0.144 | 0.019", "1.00 | 2.13 | 0.257 | 0.000", "1.68 | 3.59 | 0.738 | 0.147", "2.37 | 5.06 | (1.448) | 0.607", "3.08 | 6.55 | (2.303) | 1.397", "3.83 | 8.15 | – | 2.582"]}, "host_crystal": {"primitive_cell_Å": ["2.8394 -2.8394 0.0000", "-2.8394 0.0000 -2.8393", "2.8394 2.8394 0.0000"], "supercell_matrix": [[-3, -6, -3], [-3, 0, 3], [-3, 0, -3]], "nearest_image_Å": 17, "means_over_directions_in_r²SCAN": {"optical_permittivity": 8.26, "static_permittivity": 10.3, "mean_longitudinal_optical_phonon_meV": 49}, "masses_of_one_band_and_valley_in_HSE06": {"electron": {"density_of_states": 0.35, "harmonic_mean": 0.31}, "hole": {"density_of_states": 0.94, "harmonic_mean": 0.25}}}, "notes_on_the_results": {"notes_with_values_in_HSE06_unless_they_name_another_method": ["In HSE06, DD-r²SCAN and HISS the carrier changes its orbital on the defect between the minima. The curves keep to one orbital, so barriers beyond that change are less sure."]}, "run_times": ["HSE06 relaxation and search for lower electronic states in our DFT code, 3 runs (216 atoms): 31 to 87 s each on one H100.", "HSE06 in our DFT code: both charges' relaxations, the points of both curves, and the searches for lower electronic states (216 atoms): 366 s on one H100.", "HSE06 relaxation of the perfect supercell, and band edges in the primitive cell, in our DFT code (216 atoms): 13 s on one H100.", "HSE06 electron–phonon couplings with the band edges in our DFT code (216 atoms): 150 s on one H100.", "DD-r²SCAN in our DFT code: both charges' relaxations, the points of both curves, and the searches for lower electronic states (216 atoms): 673 s on one H100.", "DD-r²SCAN relaxation of the perfect supercell, and band edges in the primitive cell, in our DFT code (216 atoms): 24 s on one H100.", "HISS in our DFT code: both charges' relaxations, the points of both curves, and the searches for lower electronic states (216 atoms): 473 s on one H100.", "HISS relaxation of the perfect supercell, and band edges in the primitive cell, in our DFT code (216 atoms): 28 s on one H100.", "r²SCAN in our DFT code: both charges' relaxations, the points of both curves, and the searches for lower electronic states (216 atoms): 4,042 s on 32 vCPUs (AMD EPYC 9755).", "r²SCAN relaxation of the perfect supercell, and band edges in the primitive cell, in our DFT code (216 atoms): 75 s on 32 vCPUs (Intel Xeon)."]}